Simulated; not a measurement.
{"material": "amorphous SiO₂/largely crystalline HfO₂ with an oxide layer of 75% Po and 25% Ta", "family": "dipole layers between amorphous silica and largely crystalline hafnia", "design": {"dopant": "Po", "codopant": "Ta", "share": 25}, "added_cations_1e14_per_cm2": {"Po": 5.44, "Ta": 1.81}, "method": "Learned potentials made this structure. NEP89 quenched the two films, and PET-MAD relaxed them, and then, with every mass set to 25 u, melted the middle of the stack at 5000 K, held it at 3200 K for 4.5 ps, cooled it to 1400 K in 9 ps and then to 100 K, and relaxed it. r²SCAN at 500 eV (PAW, Γ point, dipole correction) then relaxed it for up to 12 steps, towards 0.12 eV/Å. Atoms tagged 0 stayed where the potentials put them, and those tagged 2 moved as one body. The undoped stacks' and crystalline oxides' values were calculated beforehand in the DFT code, with the same PAW files. A threshold shift is the vacuum step of a blank, which is the same stack with a layer of HfO₂, less this stack's.", "check_against_measurements": "This method missed its check: for six elements, differences between mean shifts were 0.32 V off, where 0.25 was allowed and predicting no change gives 0.44. That supports a large change's direction, and not its size. The other quantities are unchecked. No measured shift was compared for Po.", "limits": "There is no silicon channel, gate metal or fixed charge, and the layer was put at the interface by hand. The potentials have no explicit long-range electrostatics. PET-MAD's energies favour large dipoles more than r²SCAN's do, so it probably exaggerates differences between layers. The slab's free faces can set its gap. The melt's height is fixed by an assumed volume for each oxide, which the added thickness mostly repeats.", "note": "This is one small glass. Its step scatters from glass to glass by 0.6 to 1.2 V, depending on the layer, so only the mean of many is a prediction. A state's shares are as the DFT code divides it among the atoms, and another division would give other shares.", "zero_of_the_shifts": "The blank only adds HfO₂ to HfO₂, which should shift nothing, yet its vacuum step lies 0.26 ± 0.05 V from that of the stack with no layer, for an unknown cause. So the zero of these shifts is unsure by about that much, and those from the blank were mostly more negative than the measured ones.", "threshold_shift_of_all_cells_V": {"mean": -0.857, "standard_error": 0.063, "cells": 126, "mean_from_the_stack_with_no_layer": -0.587}, "r2SCAN": {"vacuum_step_hafnia_less_silica_eV": -1.189, "slab_gap_eV": 3.203, "highest_filled_state_shares": {"O": 0.96, "Si": 0.0, "Hf": 0.04, "Po": 0.0, "Ta": 0.0}, "lowest_empty_state_shares": {"O": 0.48, "Si": 0.03, "Hf": 0.02, "Po": 0.46, "Ta": 0.01}, "threshold_shift_V": -0.239, "largest_force_left_eV_per_angstrom": 0.066, "dopants": {"Po": {"effective_coordination_number": 4.01, "oxygen_bond_angstrom": 2.112, "share_of_its_oxygens_on_Si": 0.46, "share_of_its_oxygens_on_Hf": 0.33}, "Ta": {"effective_coordination_number": 5.36, "oxygen_bond_angstrom": 1.962, "share_of_its_oxygens_on_Si": 0.1, "share_of_its_oxygens_on_Hf": 0.4}}, "Si_O_Si_bridges": 42, "oxygens_on_one_Si": 12, "O_O_bonds": 0}, "structure_from_the_learned_potentials": {"cell_angstrom": [10.5, 10.5, 30.0], "elements": "O Si Si Si O O O Si O O O Si Si O Si O Si Si Si O Si O O Si O O O Si Si O O O O O Si O O Si O O Si O O O O Si O O Si O O O O Si O Si O O O Si Si O O Si O O O O O O O O O O O O O O O Hf O O O Hf O O O Hf O O Hf O Hf O O O O Hf O O O Hf O O Hf O O Hf Hf Hf O O O Hf O Hf O O O O O Hf Hf Hf Hf O O O Hf Hf O O Hf O O O Hf Hf Hf O Hf O O O O O O Po O O Po Po O O Po Ta O O Ta O O O O O O Po O O Po", "tags": "0011110000011011100100011010011000111010011111001101010011111000110111101221211111121212122121112112222112212112212122121212211112221222112122211111111111111111111111111", "positions_angstrom": [[3.377, 3.662, 6.084], [4.443, 4.417, 7.067], [7.136, 6.556, 9.253], [6.068, 3.842, 16.72], [5.796, 7.011, 15.204], [0.494, 7.86, 14.731], [4.053, 10.207, 8.532], [3.452, 9.07, 7.529], [10.32, 10.194, 5.897], [0.429, 7.787, 7.18], [9.6, 4.135, 7.395], [5.057, 8.343, 11.965], [4.912, 0.245, 9.793], [0.727, 4.237, 5.44], [6.572, 5.832, 14.404], [4.347, 1.724, 10.152], [0.474, 7.864, 11.583], [1.226, 7.245, 8.529], [0.24, 4.218, 8.513], [1.091, 6.622, 12.456], [5.361, 7.169, 7.012], [0.87, 9.965, 8.352], [9.397, 2.346, 5.406], [7.991, 8.419, 11.447], [0.757, 1.195, 10.222], [4.699, 8.564, 6.625], [8.278, 2.075, 10.802], [9.644, 3.925, 5.808], [10.428, 0.563, 9.027], [4.768, 4.794, 17.075], [9.042, 10.413, 9.472], [4.219, 6.012, 6.945], [7.773, 5.666, 8.039], [6.551, 6.678, 6.02], [1.393, 2.099, 11.408], [4.485, 6.92, 11.402], [9.99, 3.874, 9.885], [0.819, 9.331, 6.852], [4.576, 4.197, 11.156], [2.749, 7.837, 8.367], [1.814, 3.294, 6.286], [8.001, 7.725, 9.958], [4.822, 9.617, 10.983], [6.638, 4.437, 15.311], [4.218, 10.393, 15.703], [1.271, 6.589, 14.071], [6.019, 4.172, 6.675], [0.948, 5.666, 8.625], [7.861, 0.58, 10.342], [6.485, 0.52, 9.486], [9.992, 1.498, 7.774], [9.415, 7.983, 12.035], [1.41, 1.772, 5.876], [3.844, 3.27, 10.056], [2.364, 9.515, 6.401], [7.235, 5.285, 6.53], [1.28, 9.193, 12.038], [2.318, 3.188, 10.625], [0.666, 7.716, 9.992], [9.309, 3.273, 11.235], [5.383, 5.539, 11.505], [4.112, 3.984, 8.592], [5.928, 7.349, 8.54], [10.37, 1.303, 6.192], [6.593, 5.585, 10.423], [0.097, 2.785, 12.113], [1.483, 3.366, 7.884], [0.187, 3.962, 18.662], [6.632, 7.96, 12.236], [8.599, 4.316, 12.226], [5.834, 5.384, 13.048], [8.346, 4.826, 5.413], [10.291, 1.393, 18.924], [3.416, 5.345, 22.776], [10.415, 0.094, 22.773], [8.673, 1.474, 20.916], [6.914, 7.872, 22.586], [5.205, 3.906, 20.332], [3.569, 1.199, 18.934], [3.493, 7.971, 20.423], [5.203, 6.668, 20.858], [1.641, 1.504, 20.929], [9.791, 0.066, 13.516], [10.416, 3.871, 24.162], [8.605, 0.945, 17.105], [8.664, 2.577, 24.533], [6.865, 4.117, 18.116], [1.665, 1.208, 23.056], [10.442, 6.412, 19.194], [5.164, 7.83, 24.542], [3.416, 3.87, 24.159], [5.108, 1.437, 20.969], [5.167, 1.207, 23.056], [8.608, 3.957, 20.133], [1.72, 6.769, 20.989], [6.886, 9.379, 18.875], [3.414, 2.618, 22.573], [8.556, 0.16, 19.103], [2.981, 3.866, 18.684], [1.669, 5.017, 24.593], [3.415, 0.092, 22.77], [8.665, 6.463, 23.073], [1.664, 2.577, 24.527], [8.145, 6.171, 14.254], [1.656, 5.34, 19.477], [8.666, 10.274, 24.59], [10.416, 5.347, 22.78], [7.006, 7.983, 20.429], [10.414, 9.127, 24.169], [10.126, 2.428, 17.118], [7.004, 6.483, 18.966], [5.165, 2.576, 24.528], [10.408, 2.622, 22.575], [8.833, 5.289, 18.391], [5.166, 5.016, 24.592], [10.3, 7.987, 20.439], [10.406, 7.874, 22.587], [8.662, 7.831, 24.548], [7.033, 0.701, 14.583], [6.914, 2.62, 22.573], [5.162, 9.176, 20.796], [8.665, 1.21, 23.059], [6.978, 2.823, 20.456], [5.167, 6.459, 23.07], [6.917, 3.869, 24.161], [0.215, 10.322, 15.99], [1.659, 9.076, 20.081], [8.535, 9.051, 15.756], [5.236, 0.09, 19.377], [3.415, 9.125, 24.165], [6.917, 5.345, 22.778], [1.666, 10.272, 24.587], [10.444, 2.732, 20.445], [5.164, 10.272, 24.588], [1.662, 7.831, 24.54], [8.667, 5.018, 24.594], [5.252, 5.442, 19.097], [3.31, 2.583, 20.38], [6.915, 9.125, 24.168], [1.641, 3.998, 20.877], [1.665, 6.46, 23.07], [6.916, 0.092, 22.773], [3.413, 7.87, 22.585], [8.65, 6.791, 21.0], [3.815, 9.151, 18.636], [9.113, 4.144, 16.722], [2.841, 6.608, 14.547], [1.228, 10.24, 13.813], [1.568, 2.383, 16.637], [6.855, 1.406, 19.086], [2.681, 4.061, 16.495], [9.238, 4.364, 14.331], [9.294, 6.759, 17.004], [9.993, 9.124, 18.408], [4.095, 8.142, 15.301], [8.782, 0.386, 15.22], [5.778, 2.26, 16.515], [3.416, 6.43, 19.037], [10.127, 8.342, 16.531], [2.118, 1.267, 12.586], [0.682, 5.162, 14.634], [7.751, 10.026, 11.552], [1.657, 8.309, 17.075], [8.722, 9.267, 20.631], [3.696, 3.144, 15.048], [5.062, 1.447, 14.762], [4.343, 8.794, 13.378], [9.647, 2.167, 15.126], [1.923, 10.018, 18.236]]}, "structure_after_r2SCAN": {"cell_angstrom": [10.5, 10.5, 30.0], "elements": "O Si Si Si O O O Si O O O Si Si O Si O Si Si Si O Si O O Si O O O Si Si O O O O O Si O O Si O O Si O O O O Si O O Si O O O O Si O Si O O O Si Si O O Si O O O O O O O O O O O O O O O Hf O O O Hf O O O Hf O O Hf O Hf O O O O Hf O O O Hf O O Hf O O Hf Hf Hf O O O Hf O Hf O O O O O Hf Hf Hf Hf O O O Hf Hf O O Hf O O O Hf Hf Hf O Hf O O O O O O Po O O Po Po O O Po Ta O O Ta O O O O O O Po O O Po", "tags": "0011110000011011100100011010011000111010011111001101010011111000110111101221211111121212122121112112222112212112212122121212211112221222112122211111111111111111111111111", "positions_angstrom": [[3.377, 3.662, 6.084], [4.443, 4.417, 7.067], [7.133, 6.551, 9.246], [6.271, 3.781, 16.5], [5.884, 6.971, 15.182], [0.71, 7.909, 14.504], [4.053, 10.207, 8.532], [3.452, 9.07, 7.529], [10.32, 10.194, 5.897], [0.429, 7.787, 7.18], [9.6, 4.135, 7.395], [5.08, 8.37, 11.96], [4.907, 0.262, 9.786], [0.727, 4.237, 5.44], [6.686, 5.866, 14.306], [4.338, 1.74, 10.151], [0.519, 7.88, 11.526], [1.226, 7.245, 8.529], [0.24, 4.218, 8.513], [1.182, 6.599, 12.312], [5.361, 7.169, 7.012], [0.87, 9.965, 8.352], [9.397, 2.346, 5.406], [8.024, 8.405, 11.442], [0.737, 1.203, 10.23], [4.699, 8.564, 6.625], [8.291, 2.042, 10.802], [9.644, 3.925, 5.808], [10.428, 0.563, 9.027], [4.985, 4.759, 16.805], [9.041, 10.396, 9.445], [4.219, 6.012, 6.945], [7.773, 5.666, 8.039], [6.551, 6.678, 6.02], [1.398, 2.152, 11.363], [4.495, 6.956, 11.388], [9.963, 3.868, 9.866], [0.819, 9.331, 6.852], [4.536, 4.222, 11.162], [2.749, 7.837, 8.367], [1.814, 3.294, 6.286], [8.017, 7.697, 9.966], [4.833, 9.651, 10.99], [6.884, 4.404, 15.122], [4.301, 10.429, 15.63], [1.454, 6.581, 13.913], [6.019, 4.172, 6.675], [0.948, 5.666, 8.625], [7.866, 0.56, 10.317], [6.48, 0.528, 9.482], [9.992, 1.498, 7.774], [9.47, 8.011, 12.025], [1.41, 1.772, 5.876], [3.838, 3.289, 10.046], [2.364, 9.515, 6.401], [7.235, 5.285, 6.53], [1.403, 9.173, 11.924], [2.294, 3.234, 10.554], [0.6, 7.743, 9.936], [9.292, 3.265, 11.212], [5.368, 5.557, 11.484], [4.112, 3.984, 8.592], [5.928, 7.349, 8.54], [10.37, 1.303, 6.192], [6.57, 5.576, 10.399], [0.116, 2.84, 12.086], [1.483, 3.366, 7.884], [0.448, 3.966, 18.347], [6.655, 7.972, 12.233], [8.545, 4.275, 12.196], [5.854, 5.409, 13.011], [8.346, 4.826, 5.413], [10.569, 1.386, 18.585], [3.688, 5.392, 22.417], [10.687, 0.14, 22.414], [8.945, 1.52, 20.557], [7.187, 7.919, 22.227], [5.42, 3.95, 20.017], [3.832, 1.205, 18.583], [3.752, 8.003, 20.066], [5.472, 6.715, 20.486], [1.911, 1.528, 20.551], [9.987, 0.111, 13.291], [10.688, 3.918, 23.802], [8.799, 0.954, 16.817], [8.936, 2.624, 24.174], [7.063, 4.052, 17.904], [1.937, 1.254, 22.696], [10.73, 6.434, 18.869], [5.436, 7.876, 24.182], [3.688, 3.916, 23.799], [5.375, 1.479, 20.598], [5.439, 1.253, 22.696], [8.875, 3.997, 19.828], [2.002, 6.819, 20.625], [7.162, 9.384, 18.535], [3.686, 2.665, 22.213], [8.816, 0.186, 18.816], [3.174, 3.828, 18.326], [1.941, 5.064, 24.233], [3.687, 0.138, 22.411], [8.937, 6.51, 22.714], [1.937, 2.624, 24.167], [8.236, 6.246, 14.109], [1.918, 5.346, 19.153], [8.938, 10.32, 24.23], [10.688, 5.394, 22.421], [7.275, 8.01, 20.088], [10.686, 9.173, 23.809], [10.329, 2.434, 16.809], [7.272, 6.493, 18.608], [5.437, 2.622, 24.168], [10.68, 2.669, 22.215], [9.082, 5.349, 18.158], [5.438, 5.063, 24.232], [10.586, 8.037, 20.098], [10.678, 7.92, 22.228], [8.935, 7.877, 24.189], [7.141, 0.635, 14.339], [7.186, 2.667, 22.214], [5.424, 9.219, 20.454], [8.937, 1.257, 22.699], [7.219, 2.868, 20.097], [5.44, 6.505, 22.71], [7.189, 3.916, 23.802], [0.427, 10.458, 15.727], [1.941, 9.148, 19.731], [8.784, 9.076, 15.472], [5.514, 0.104, 19.029], [3.688, 9.172, 23.806], [7.189, 5.392, 22.419], [1.939, 10.319, 24.227], [10.714, 2.752, 20.108], [5.436, 10.319, 24.228], [1.935, 7.877, 24.181], [8.939, 5.065, 24.234], [5.513, 5.469, 18.774], [3.58, 2.608, 20.04], [7.188, 9.171, 23.808], [1.914, 4.032, 20.563], [1.938, 6.506, 22.71], [7.188, 0.139, 22.414], [3.685, 7.917, 22.225], [8.924, 6.816, 20.605], [4.086, 9.165, 18.272], [9.3, 4.177, 16.504], [3.015, 6.609, 14.419], [1.415, 10.267, 13.655], [1.734, 2.435, 16.255], [7.123, 1.412, 18.772], [2.888, 4.078, 16.18], [9.35, 4.456, 14.212], [9.6, 6.79, 16.709], [10.266, 9.139, 18.129], [4.184, 8.112, 15.294], [8.913, 0.424, 14.923], [5.958, 2.205, 16.277], [3.672, 6.441, 18.668], [10.364, 8.403, 16.274], [2.203, 1.352, 12.511], [0.868, 5.191, 14.52], [7.774, 10.012, 11.53], [1.958, 8.454, 16.7], [8.983, 9.3, 20.325], [3.908, 3.124, 14.79], [5.177, 1.382, 14.569], [4.393, 8.834, 13.381], [9.66, 2.267, 14.837], [2.233, 10.14, 17.928]]}, "run_times": ["melt and quench of 2 cells with the learned potential PET-MAD, 64 runs (169 atoms): 2,143 to 4,948 s each on 4 vCPUs (AMD EPYC, Intel Xeon).", "r²SCAN relaxation, 128 runs (169 atoms): 543 to 2,041 s each on 16 vCPUs (AMD EPYC, Intel Xeon).", "HSE06 single point, 4 runs (169 atoms): 779 to 1,603 s each on 16 vCPUs (AMD EPYC)."]}